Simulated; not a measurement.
{"formula": "Ca2OSe", "space_group": "P4/nmm", "property": "phonon spectrum", "method": {"name": "harmonic phonons by finite displacements in r²SCAN", "program": "Our DFT code for the forces and phonopy 4.13 for the interpolation, with our own scripts for the force constants and sums", "known_error": "In our tests of r²SCAN, 11 of 136 crystals with a measured structure had an imaginary mode, and in 7 crystals whose lowest mode was at 20i to 73i cm⁻¹, VASP's lay within 9 cm⁻¹ of it."}, "notes": ["The force constants are from frozen waves at 8 distinct wavevectors, on a superlattice that is at least 12 Å across.", "The LO–TO splitting is from Born charges and ε∞ found by perturbation theory in our DFT code with r²SCAN.", "The optical frequencies at Γ are without the shift of the longitudinal modes.", "The zone's boundary is listed only where a wave doubles the cell.", "The dispersion's lines are in the reciprocal axes of the conventional cell, and run from Γ up to the wave that doubles the primitive cell. A point with * is interpolated, which is least sure for the lowest branches, and can make a real mode imaginary. At ζ = 0 the longitudinal modes have their shift for that direction. A mode with * that lies below the lowest calculated one may be the interpolation's own error.", "A negative frequency is an imaginary one.", "Wavevectors q are in the reciprocal axes of the conventional cell.", "The remaining notes are on the crystal's structure and ground state.", "The gap in r²SCAN is typically 20 to 30% too narrow, by our tests."], "caution": "Some of these results are doubtful; see the notes after them.", "structure": {"origin_choice": 2, "cell": {"a": 4.358, "c": 8.685}, "sites": [["Ca", "2a", 0.75, 0.25, 0], ["Ca", "2c", 0.25, 0.25, 0.3396], ["O", "2c", 0.25, 0.25, 0.0841], ["Se", "2c", 0.25, 0.25, 0.684]], "relaxed_in": "r²SCAN", "starting_structure": "a calculated one from the Alexandria database"}, "values": {"has_imaginary_modes": true, "most_imaginary_frequency_cm-1": -41, "most_imaginary_at": "q = (1/4, 1/4, 0)", "highest_frequency_cm-1": 544, "optical_frequencies_at_gamma_cm-1": [78, 78, 88, 102, 102, 115, 131, 142, 142, 146, 146, 219, 270, 270, 282, 378, 378, 389, 389, 440, 453], "highest_longitudinal_frequency_at_gamma_cm-1": 544, "frequencies_at_zone_boundary_cm-1": {"M": [24, 24, 97, 97, 122, 122, 129, 129, 155, 155, 160, 160, 170, 170, 212, 212, 365, 365, 368, 368, 416, 416, 463, 463], "Z": [48, 48, 51, 51, 89, 101, 106, 106, 107, 139, 139, 141, 150, 150, 249, 263, 270, 270, 378, 378, 389, 389, 462, 542], "R": [61, 61, 97, 97, 112, 112, 125, 125, 132, 132, 206, 206, 208, 208, 214, 214, 296, 296, 384, 384, 407, 407, 467, 467], "A": [67, 67, 103, 103, 113, 113, 135, 135, 141, 141, 169, 169, 170, 170, 197, 197, 368, 368, 374, 374, 419, 419, 462, 462], "X": [77, 77, 98, 98, 102, 102, 125, 125, 128, 128, 178, 178, 206, 206, 254, 254, 294, 294, 384, 384, 408, 408, 454, 454]}, "dispersion_cm-1": {"(ζ, 0, 0)": {"ζ = 0": [0, 0, 0, 78, 78, 88, 102, 109, 115, 131, 142, 146, 146, 189, 219, 270, 270, 282, 378, 389, 389, 440, 453, 478], "ζ = 1/8*": [26, 28, 37, 81, 86, 100, 109, 114, 127, 128, 140, 145, 151, 190, 223, 266, 277, 287, 378, 389, 390, 435, 441, 486], "ζ = 1/4*": [49, 51, 66, 89, 96, 114, 115, 121, 122, 140, 146, 161, 168, 197, 238, 254, 274, 309, 380, 388, 396, 424, 425, 489], "ζ = 3/8*": [67, 71, 87, 96, 97, 111, 122, 124, 126, 133, 171, 174, 180, 227, 234, 263, 267, 314, 382, 386, 408, 412, 427, 478], "ζ = 1/2": [77, 77, 98, 98, 102, 102, 125, 125, 128, 128, 178, 178, 206, 206, 254, 254, 294, 294, 384, 384, 408, 408, 454, 454]}, "(ζ, ζ, 0)": {"ζ = 0": [0, 0, 0, 78, 78, 88, 102, 109, 115, 131, 142, 146, 146, 189, 219, 270, 270, 282, 378, 389, 389, 440, 453, 478], "ζ = 1/8*": [-39, 36, 75, 88, 88, 102, 111, 120, 125, 143, 145, 148, 151, 186, 228, 271, 274, 289, 376, 389, 393, 431, 434, 491], "ζ = 5/24*": [-44, 56, 94, 100, 101, 110, 113, 120, 140, 146, 150, 154, 179, 187, 247, 259, 267, 308, 374, 388, 407, 421, 421, 494], "ζ = 1/4": [-41, 63, 92, 106, 108, 112, 117, 118, 147, 149, 151, 155, 174, 200, 246, 261, 265, 319, 372, 387, 416, 417, 418, 493], "ζ = 3/8*": [-16, 53, 92, 104, 118, 123, 124, 127, 153, 155, 156, 159, 166, 198, 212, 232, 331, 347, 369, 380, 413, 414, 450, 478], "ζ = 1/2": [24, 24, 97, 97, 122, 122, 129, 129, 155, 155, 160, 160, 170, 170, 212, 212, 365, 365, 368, 368, 416, 416, 463, 463]}, "(0, 0, ζ)": {"ζ = 0": [0, 0, 0, 78, 78, 88, 102, 102, 131, 142, 142, 146, 146, 166, 219, 270, 270, 286, 378, 378, 389, 389, 453, 544], "ζ = 1/8*": [13, 13, 28, 75, 75, 89, 103, 103, 131, 141, 141, 147, 147, 161, 223, 270, 270, 284, 378, 378, 389, 389, 454, 544], "ζ = 1/4*": [25, 25, 55, 69, 69, 89, 105, 105, 131, 140, 140, 148, 148, 150, 232, 270, 270, 278, 378, 378, 389, 389, 457, 543], "ζ = 3/8*": [37, 37, 60, 60, 81, 89, 106, 106, 123, 139, 139, 142, 149, 149, 242, 269, 270, 270, 378, 378, 389, 389, 460, 542], "ζ = 1/2": [48, 48, 51, 51, 89, 101, 106, 106, 107, 139, 139, 141, 150, 150, 249, 263, 270, 270, 378, 378, 389, 389, 462, 542]}}, "density_of_states": {"bin_width_cm-1": 40, "percent_of_modes": [2, 7, 17, 19, 11, 8, 5, 3, 2, 10, 8, 5, 3, 0], "percent_imaginary": 0.7}, "mean_frequency_cm-1": null, "zero_point_energy_meV_per_atom": null, "vibrational_entropy_J_per_K_mol_atoms": null, "isochoric_heat_capacity_J_per_K_mol_atoms": null}, "ground_state": {"method": "r²SCAN", "program": "our DFT code", "energy_above_hull_meV_per_atom": 74, "magnetic_order": "none"}, "notes_on_the_results": {"notes": ["There are imaginary modes at 1 of the 8 wavevectors that were calculated. The lowest calculated mode is 41i cm⁻¹ at q = (1/4, 1/4, 0). It has 68% of its kinetic energy on Ca and 26% on Se. Ca moves furthest. So the crystal would distort at 0 K, unless zero-point motion prevents it. Heat can make such a structure stable, which harmonic phonons can't show.", "The sums over the modes don't count as values, since they need every mode to be real. With every imaginary mode, which is 0.7% of all, taken as a real one of the same size, the sums over the zone give a mean frequency of 221 cm⁻¹, a zero-point energy of 41.2 meV per atom, and at 298 K an entropy of 29.9 and a heat capacity of 22.2 J/(K·mol of atoms)."]}, "run_times": {"this_property": ["Our DFT code, r²SCAN single point, 9 runs (8 atoms, 128 k-points): 8 to 17 s each on 4 vCPUs (AMD EPYC), summing to 2.2 min.", "Our DFT code, r²SCAN single point, 24 runs: from 7 s (16 atoms, 64 k-points) to 46 s (32 atoms, 32 k-points) on 16 vCPUs, summing to 6.7 min.", "Our DFT code, r²SCAN DFPT permittivity and Born charges with their ground state (8 atoms, 100 k-points, further k-points of its own for the field's response): 21 s on 4 vCPUs (AMD EPYC).", "phonopy, phonon spectrum and thermal properties from given force constants (8 atoms): 2 s on 4 vCPUs (AMD EPYC).", "phonopy, phonon density of states from given force constants (8 atoms): 2 s on 4 vCPUs (AMD EPYC).", "phonopy, phonon dispersion from given force constants (8 atoms): 2 s on 4 vCPUs (AMD EPYC).", "Together these used 2.0 vCPU-hours."]}}